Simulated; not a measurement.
{"material": "amorphous SiO₂/largely crystalline HfO₂ with an oxide layer of 75% Yb and 25% Ti", "family": "dipole layers between amorphous silica and largely crystalline hafnia", "design": {"dopant": "Ti", "codopant": "Yb", "share": 75}, "added_cations_1e14_per_cm2": {"Ti": 1.81, "Yb": 5.44}, "method": "Learned potentials made this structure. NEP89 quenched the two films, and PET-MAD relaxed them, and then, with every mass set to 25 u, melted the middle of the stack at 5000 K, held it at 3200 K for 4.5 ps, cooled it to 1400 K in 9 ps and then to 100 K, and relaxed it. r²SCAN in VASP at 420 eV (PAW, Γ point, dipole correction) then relaxed it for up to 12 steps, towards 0.12 eV/Å. Atoms tagged 0 stayed where the potentials put them, and those tagged 2 moved as one body. A threshold shift is the vacuum step of a blank, which is the same stack with a layer of HfO₂, less this stack's. The learned potential is poor for open 4f shells, so it melted Lu in place of Yb, and only the DFT relaxation tells the two apart. There Yb is trivalent, with its 4f electrons held in the core, so their levels are left out of the gap. Our DFT code has no PAW file of Eu, Gd or Yb with 4f in the core, so VASP calculated these cells. The undoped ones are our DFT code's.", "check_against_measurements": "This method missed its check: for six elements, differences between mean shifts were 0.32 V off, where 0.25 was allowed and predicting no change gives 0.44. That supports a large change's direction, and not its size. The other quantities are unchecked. Measured with Ti alone, in other stacks: about +0.25 V for 1 nm of its oxide (Maeng et al., Applied Physics Letters 96, 082905, 2010). No measured shift was compared for Yb.", "limits": "There is no silicon channel, gate metal or fixed charge, and the layer was put at the interface by hand. The potentials have no explicit long-range electrostatics. PET-MAD's energies favour large dipoles more than r²SCAN's do, so it probably exaggerates differences between layers. The slab's free faces can set its gap. The melt's height is fixed by an assumed volume for each oxide, which the added thickness mostly repeats.", "note": "This is one small glass. Its step scatters from glass to glass by 0.6 to 1.2 V, depending on the layer, so only the mean of many is a prediction. A state's shares are of its weight inside VASP's PAW spheres, and another division would give other shares.", "zero_of_the_shifts": "The blank only adds HfO₂ to HfO₂, which should shift nothing, yet its vacuum step lies 0.26 ± 0.05 V from that of the stack with no layer, for an unknown cause. So the zero of these shifts is unsure by about that much, and those from the blank were mostly more negative than the measured ones. This layer's mean shift is negative from the blank and positive from the stack with no layer, so the calculation doesn't show which way it moves a threshold.", "threshold_shift_of_all_cells_V": {"mean": -0.137, "standard_error": 0.068, "cells": 126, "mean_from_the_stack_with_no_layer": 0.123}, "r2SCAN": {"vacuum_step_hafnia_less_silica_eV": -0.997, "slab_gap_eV": 3.108, "highest_filled_state_shares": {"O": 0.93, "Si": 0.0, "Hf": 0.01, "Yb": 0.06, "Ti": 0.0}, "lowest_empty_state_shares": {"O": 0.08, "Si": 0.0, "Hf": 0.06, "Yb": 0.01, "Ti": 0.85}, "threshold_shift_V": -0.844, "largest_force_left_eV_per_angstrom": 0.077, "dopants": {"Ti": {"effective_coordination_number": 4.65, "oxygen_bond_angstrom": 1.905, "share_of_its_oxygens_on_Si": 0.3, "share_of_its_oxygens_on_Hf": 0.8}, "Yb": {"effective_coordination_number": 5.09, "oxygen_bond_angstrom": 2.187, "share_of_its_oxygens_on_Si": 0.44, "share_of_its_oxygens_on_Hf": 0.64}}, "Si_O_Si_bridges": 40, "oxygens_on_one_Si": 16, "O_O_bonds": 0}, "structure_from_the_learned_potentials": {"cell_angstrom": [10.5, 10.5, 29.0], "elements": "O Si O Si O O Si Si O Si O Si O O O O Si O O O O Si Si O O O Si O O O O O Si O O O O Si O O O O Si O O Si Si Si O O O Si O O Si O O O O O O Si Si O O O O O Si Si Si Si O Hf O O Hf O O O Hf Hf O O O Hf O Hf O Hf O O Hf O O O O Hf O O O O O Hf Hf O O Hf Hf O O Hf Hf O Hf O O Hf O O O O O O O O Hf O Hf O Hf O O O O O O Hf O O O Hf Hf Hf O O Yb O O O Yb Ti O Yb O Yb O Ti O O Yb O Yb O O", "tags": "001110000111110001010111100110010101011101101011111100110110000000000011112222222112121111212222121111112121222222222121111222211122121211112111111111111111111111111", "positions_angstrom": [[10.264, 2.8, 5.474], [2.263, 7.018, 7.019], [4.097, 3.562, 13.072], [4.739, 10.001, 12.469], [3.893, 6.775, 10.88], [3.798, 2.827, 8.264], [10.419, 5.594, 7.514], [8.931, 3.667, 5.983], [3.517, 6.931, 6.016], [0.036, 6.242, 11.724], [7.654, 0.456, 10.256], [4.244, 2.786, 9.813], [5.55, 5.709, 12.474], [9.612, 1.623, 12.24], [2.628, 7.058, 8.599], [5.298, 7.05, 7.84], [6.586, 6.3, 8.432], [8.508, 3.005, 14.319], [7.691, 7.498, 8.497], [7.182, 1.928, 12.306], [1.378, 5.684, 6.836], [0.487, 9.366, 18.873], [10.269, 0.11, 12.446], [8.985, 2.625, 9.984], [5.603, 1.9, 9.823], [4.754, 1.205, 6.322], [3.985, 2.627, 6.659], [5.264, 9.986, 10.916], [5.815, 5.481, 18.202], [5.816, 10.239, 8.293], [1.142, 0.468, 6.105], [1.353, 5.967, 10.777], [9.658, 3.0, 8.544], [0.532, 0.091, 11.014], [2.437, 2.69, 6.111], [0.298, 7.601, 12.632], [10.167, 6.987, 8.291], [5.09, 5.619, 10.945], [3.471, 8.983, 12.708], [0.121, 1.769, 15.598], [7.506, 3.908, 5.197], [1.802, 8.463, 10.56], [6.077, 0.351, 9.798], [3.308, 9.922, 7.415], [9.028, 9.67, 12.765], [5.055, 7.336, 6.252], [0.63, 9.429, 9.946], [9.078, 7.43, 9.395], [6.354, 5.939, 9.978], [5.831, 2.794, 18.213], [9.613, 8.862, 9.86], [7.394, 1.874, 13.945], [1.452, 8.335, 6.511], [1.031, 9.946, 8.511], [2.445, 7.016, 10.183], [3.193, 2.19, 10.87], [5.306, 8.948, 6.029], [4.495, 4.299, 10.277], [9.241, 6.47, 10.726], [5.923, 6.235, 5.387], [10.247, 4.506, 8.697], [1.723, 9.815, 7.089], [6.281, 4.722, 5.958], [6.855, 5.044, 7.447], [4.933, 3.802, 6.03], [8.547, 2.899, 7.366], [9.44, 5.187, 6.293], [0.447, 2.175, 7.959], [0.943, 2.064, 6.39], [4.836, 10.209, 6.987], [3.307, 2.289, 12.533], [8.335, 1.66, 11.142], [1.53, 8.26, 19.322], [0.269, 6.542, 14.94], [0.533, 6.462, 23.74], [0.527, 8.904, 23.801], [9.282, 2.516, 23.378], [2.278, 6.512, 21.781], [4.028, 6.461, 23.738], [2.279, 1.264, 21.797], [2.278, 7.758, 23.37], [0.329, 4.953, 17.699], [5.844, 9.178, 13.402], [9.279, 9.236, 21.988], [0.94, 10.172, 17.568], [5.781, 2.516, 23.379], [7.552, 5.412, 20.199], [5.737, 1.354, 19.708], [4.232, 0.951, 12.892], [2.456, 6.578, 19.66], [5.776, 6.516, 21.78], [4.288, 3.713, 16.27], [0.532, 5.099, 22.263], [2.279, 3.982, 21.982], [7.53, 8.904, 23.803], [0.53, 3.661, 23.798], [7.656, 2.64, 19.935], [9.279, 7.76, 23.371], [5.843, 0.225, 17.942], [2.33, 5.099, 18.208], [8.818, 5.782, 18.027], [3.173, 0.299, 15.595], [9.438, 3.257, 18.06], [8.998, 6.846, 19.713], [4.029, 10.351, 22.279], [7.457, 0.058, 20.129], [9.282, 6.512, 21.784], [4.09, 3.96, 18.284], [7.531, 10.352, 22.281], [5.781, 3.987, 21.984], [7.531, 1.219, 23.756], [2.28, 2.514, 23.379], [0.529, 10.351, 22.28], [9.283, 3.982, 21.98], [7.533, 5.098, 22.26], [0.533, 1.217, 23.756], [4.028, 8.902, 23.799], [9.426, 1.695, 19.636], [4.031, 1.216, 23.755], [6.012, 2.178, 14.723], [0.238, 4.536, 15.649], [4.033, 2.764, 20.04], [4.022, 0.19, 20.156], [5.781, 9.24, 21.992], [7.533, 3.661, 23.794], [5.78, 1.268, 21.797], [5.779, 7.758, 23.37], [1.011, 8.576, 15.089], [8.841, 2.274, 16.314], [0.719, 2.559, 19.762], [4.029, 5.098, 22.262], [2.278, 9.237, 21.988], [7.559, 4.011, 16.485], [9.28, 1.263, 21.798], [9.491, 8.683, 18.826], [7.528, 6.464, 23.734], [0.97, 10.387, 13.509], [2.479, 1.548, 19.68], [0.36, 5.773, 19.828], [7.392, 8.587, 16.496], [4.029, 3.659, 23.795], [7.432, 4.104, 18.541], [1.308, 0.071, 15.643], [7.493, 9.608, 18.218], [0.489, 6.713, 16.896], [2.469, 6.9, 13.965], [7.41, 6.397, 16.325], [4.099, 5.321, 20.154], [7.114, 7.812, 19.306], [1.838, 2.325, 13.145], [5.344, 4.214, 14.557], [1.754, 8.477, 13.35], [0.43, 0.023, 20.062], [7.825, 9.039, 14.349], [5.712, 6.323, 15.101], [4.609, 7.235, 13.583], [10.426, 5.177, 12.927], [5.604, 6.666, 19.712], [8.853, 7.031, 14.831], [4.216, 7.653, 19.328], [0.155, 3.238, 13.823], [7.975, 0.65, 14.901], [4.658, 1.502, 16.415], [3.069, 2.101, 17.848], [8.729, 0.794, 17.812]]}, "structure_after_r2SCAN": {"cell_angstrom": [10.5, 10.5, 29.0], "elements": "O Si O Si O O Si Si O Si O Si O O O O Si O O O O Si Si O O O Si O O O O O Si O O O O Si O O O O Si O O Si Si Si O O O Si O O Si O O O O O O Si Si O O O O O Si Si Si Si O Hf O O Hf O O O Hf Hf O O O Hf O Hf O Hf O O Hf O O O O Hf O O O O O Hf Hf O O Hf Hf O O Hf Hf O Hf O O Hf O O O O O O O O Hf O Hf O Hf O O O O O O Hf O O O Hf Hf Hf O O Yb O O O Yb Ti O Yb O Yb O Ti O O Yb O Yb O O", "tags": "001110000111110001010111100110010101011101101011111100110110000000000011112222222112121111212222121111112121222222222121111222211122121211112111111111111111111111111", "positions_angstrom": [[10.264, 2.8, 5.474], [2.263, 7.018, 7.019], [4.12, 3.664, 13.005], [4.6, 10.103, 12.412], [3.859, 6.817, 10.92], [3.798, 2.827, 8.264], [10.419, 5.594, 7.514], [8.931, 3.667, 5.983], [3.517, 6.931, 6.016], [-0.025, 6.323, 11.699], [7.605, 0.476, 10.215], [4.218, 2.837, 9.811], [5.546, 5.771, 12.465], [9.506, 1.723, 12.185], [2.628, 7.058, 8.599], [5.298, 7.05, 7.84], [6.586, 6.3, 8.432], [8.322, 3.164, 14.148], [7.691, 7.498, 8.497], [7.044, 2.029, 12.172], [1.378, 5.684, 6.836], [0.166, 9.589, 18.717], [10.146, 0.208, 12.348], [8.916, 2.667, 9.943], [5.581, 1.955, 9.805], [4.754, 1.205, 6.322], [3.985, 2.627, 6.659], [5.136, 10.076, 10.866], [5.515, 5.696, 17.965], [5.816, 10.239, 8.293], [1.142, 0.468, 6.105], [1.313, 6.029, 10.785], [9.658, 3.0, 8.544], [0.466, 0.183, 10.949], [2.437, 2.69, 6.111], [0.176, 7.718, 12.554], [10.167, 6.987, 8.291], [5.074, 5.653, 10.942], [3.314, 9.115, 12.651], [-0.104, 1.924, 15.49], [7.506, 3.908, 5.197], [1.776, 8.513, 10.545], [6.024, 0.396, 9.777], [3.308, 9.922, 7.415], [8.896, 9.759, 12.573], [5.055, 7.336, 6.252], [0.597, 9.471, 9.94], [9.069, 7.448, 9.375], [6.34, 5.968, 9.98], [5.542, 3.017, 17.984], [9.598, 8.877, 9.846], [7.248, 1.977, 13.798], [1.452, 8.335, 6.511], [1.031, 9.946, 8.511], [2.417, 7.061, 10.184], [3.141, 2.271, 10.858], [5.306, 8.948, 6.029], [4.464, 4.364, 10.23], [9.185, 6.477, 10.695], [5.923, 6.235, 5.387], [10.247, 4.506, 8.697], [1.723, 9.815, 7.089], [6.281, 4.722, 5.958], [6.855, 5.044, 7.447], [4.933, 3.802, 6.03], [8.547, 2.899, 7.366], [9.44, 5.187, 6.293], [0.447, 2.175, 7.959], [0.943, 2.064, 6.39], [4.836, 10.209, 6.987], [3.26, 2.418, 12.516], [8.236, 1.719, 11.075], [1.14, 8.464, 19.254], [0.07, 6.675, 14.888], [0.216, 6.751, 23.473], [0.211, 9.192, 23.534], [8.965, 2.805, 23.112], [1.962, 6.8, 21.514], [3.711, 6.75, 23.471], [1.963, 1.552, 21.53], [1.962, 8.046, 23.103], [0.048, 5.053, 17.594], [5.702, 9.251, 13.302], [8.962, 9.525, 21.721], [0.708, 10.361, 17.431], [5.465, 2.804, 23.112], [7.247, 5.658, 19.945], [5.439, 1.602, 19.462], [4.154, 1.057, 12.882], [2.131, 6.797, 19.401], [5.459, 6.804, 21.514], [4.084, 3.914, 16.023], [0.215, 5.387, 21.996], [1.963, 4.27, 21.715], [7.214, 9.193, 23.536], [0.213, 3.949, 23.531], [7.34, 2.871, 19.703], [8.962, 8.048, 23.105], [5.563, 0.456, 17.716], [2.045, 5.254, 18.023], [8.559, 5.96, 17.829], [2.961, 0.381, 15.454], [9.077, 3.462, 17.861], [8.709, 7.068, 19.468], [3.713, 10.639, 22.012], [7.142, 0.301, 19.885], [8.966, 6.8, 21.517], [3.809, 4.196, 17.988], [7.214, 10.64, 22.015], [5.464, 4.275, 21.717], [7.214, 1.507, 23.489], [1.963, 2.802, 23.112], [0.213, 10.639, 22.013], [8.967, 4.27, 21.713], [7.216, 5.387, 21.994], [0.216, 1.505, 23.489], [3.711, 9.191, 23.533], [9.114, 1.942, 19.406], [3.714, 1.505, 23.488], [5.912, 2.268, 14.656], [-0.019, 4.66, 15.568], [3.721, 3.038, 19.762], [3.716, 0.467, 19.901], [5.464, 9.529, 21.725], [7.216, 3.95, 23.527], [5.464, 1.556, 21.53], [5.462, 8.047, 23.103], [0.787, 8.718, 15.029], [8.599, 2.477, 16.128], [0.423, 2.826, 19.414], [3.713, 5.386, 21.996], [1.962, 9.525, 21.722], [7.242, 4.257, 16.241], [8.964, 1.551, 21.531], [9.167, 8.917, 18.614], [7.211, 6.752, 23.467], [0.804, 10.526, 13.446], [2.198, 1.823, 19.414], [0.056, 5.948, 19.645], [7.173, 8.855, 16.28], [3.712, 3.948, 23.528], [7.116, 4.324, 18.309], [1.097, 0.234, 15.532], [7.205, 9.849, 17.999], [0.28, 6.835, 16.826], [2.306, 7.025, 13.93], [7.163, 6.695, 16.243], [3.792, 5.599, 19.916], [6.817, 8.014, 18.984], [1.791, 2.487, 13.14], [5.407, 4.392, 14.481], [1.607, 8.608, 13.323], [0.071, 0.293, 19.846], [7.696, 9.155, 14.172], [5.516, 6.536, 15.002], [4.434, 7.322, 13.445], [10.34, 5.294, 12.922], [5.262, 6.913, 19.443], [8.675, 7.19, 14.751], [3.856, 7.867, 18.965], [0.033, 3.336, 13.745], [7.894, 0.755, 14.681], [4.399, 1.681, 16.205], [2.802, 2.32, 17.577], [8.447, 1.012, 17.603]]}, "run_times": ["melt and quench of 2 cells with the learned potential PET-MAD, 64 runs (165 atoms): 2,220 to 6,643 s each on 4 vCPUs (AMD EPYC, Intel Xeon).", "r²SCAN relaxation in VASP, 127 runs (165 atoms): 1,233 to 15,288 s each on 16 vCPUs (AMD EPYC, Intel Xeon).", "HSE06 single point in VASP, 4 runs (165 atoms): 1,239 to 1,842 s each on 16 vCPUs (AMD EPYC, Intel Xeon)."]}